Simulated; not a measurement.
{"formula": "SrSbTe2F", "space_group": "P4/nmm", "property": "one free layer's structure and bands, and the energy to peel it off the crystal", "method": {"name": "r²SCAN+rVV10", "program": "dft", "known_error": "In our tests its exfoliation energies lay within the wide scatter of measurements for three crystals and 35% under the one measurement for a fourth, and of gapless layers only graphene has been compared, whose work function it put 0.3 eV too low."}, "notes": ["The layer's values leave out spin–orbit coupling.", "The layer was relaxed with about 14 Å of vacuum between its images, keeping its symmetry, and wasn't tested for distortions or unstable vibrations. Its cell is converged to about 0.3% by its stress, with any steps made between relaxations in fixed cells.", "The space group and the ground state are the bulk crystal's, as are the sizes of the errors in the later notes, though their warnings about the method hold for the layer too.", "The remaining notes are on the crystal's structure and ground state.", "Without spin–orbit coupling, a narrow gap in r²SCAN+rVV10 of a compound of Sb, Te, Hg or Tl can be too wide as well as too narrow."], "caution": "Some of these results are doubtful; see the notes after them.", "structure": {"free_layer": {"layer_group_in_its_standard_setting": "p4/nmm", "cell": {"a": 4.267, "b": 4.267, "gamma": 90.0}, "columns": ["element", "x", "y", "height_Å"], "atoms": [["Sr", 0.5, 0.5, -1.342], ["Sr", 0.0, 0.0, 1.342], ["Sb", 0.0, 0.0, -5.611], ["Sb", 0.5, 0.5, 5.611], ["Te", 0.5, 0.5, -6.152], ["Te", 0.0, 0.0, -2.872], ["Te", 0.5, 0.5, 2.872], ["Te", 0.0, 0.0, 6.152], ["F", 0.0, 0.5, 0.0], ["F", 0.5, 0.0, 0.0]], "relaxed_in": "r²SCAN+rVV10"}, "bulk_crystal": {"origin_choice": 2, "cell": {"a": 4.281, "c": 15.387}, "sites": [["Sr", "2c", 0.25, 0.25, 0.0866], ["Sb", "2c", 0.25, 0.25, 0.6347], ["Te", "2c", 0.25, 0.25, 0.3967], ["Te", "2c", 0.25, 0.25, 0.8137], ["F", "2a", 0.75, 0.25, 0]], "relaxed_in": "r²SCAN+rVV10", "starting_structure": "a calculated one from the Alexandria database"}}, "values": {"exfoliation_energy_meV_per_Å2": 28.8, "exfoliation_energy_meV_per_atom": 53, "layer_band_gap_eV": 0.0, "layer_work_function_eV": 4.87, "layer_magnetic_order": "none", "layer_thickness_between_outermost_nuclei_Å": 12.3, "layer_strain_when_freed_percent": -0.3, "layer_spacing_in_the_crystal_Å": 15.39, "shortest_contact_between_layers_Å": 3.66}, "ground_state": {"method": "r²SCAN+rVV10", "program": "dft", "energy_above_hull_meV_per_atom": 33, "magnetic_order": "none"}, "notes_on_the_results": {"notes": ["The layer's bands touch or nearly do, so in this method any gap is under 0.05 eV.", "The shortest contact between the crystal's layers is Sb–Te, which may be partly a chemical bond, unlike those in the van der Waals crystals of our tests."]}, "run_times": {"this_property": ["r²SCAN+rVV10 single point, 7 runs (10 atoms, 845 k-points): 12 to 26 s each on 16 vCPUs (AMD EPYC), summing to 2.5 min.", "r²SCAN+rVV10 single point, 2 runs (10 atoms, cell with vacuum): 15 s (64 k-points) and 22 s (169 k-points) on 4 vCPUs (AMD EPYC).", "r²SCAN+rVV10 relaxation in a fixed cell, 3 runs (10 atoms, 169 k-points, cell with vacuum): from 12 s (3 steps) to 15 s (5 steps) on 16 vCPUs (AMD EPYC), summing to 40 s.", "r²SCAN+rVV10 single point with band energies, 4 runs (10 atoms, 64 k-points, cell with vacuum): from 8 s (bands at 26 k-points) to 20 s (bands at 198 k-points) on 16 vCPUs (AMD EPYC), summing to 51 s.", "Together these used 66 vCPU-minutes."]}}